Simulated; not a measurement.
{"formula": "HfTiRh2", "space_group": "Fm-3m", "property": "optical response and colour of a metal", "method": {"name": "r²SCAN", "program": "dft", "known_error": "In our tests on 21 metals, its reflectance near 633 nm missed the measured one by 4 percentage points in the median, but by 19 to 28 in copper, TiN and AuAl₂, and in an earlier test by 38 in VN."}, "notes": ["The spectrum is that of independent particles, without local fields or spin–orbit coupling. The free electrons' damping isn't calculated, but taken as 0.1 eV. The transitions between bands are smeared by 0.1 eV, and their lifetimes, which would smooth peaks and dips, are left out.", "A reflectance is a flat surface's at normal incidence, and the colour is that of its mirror reflection in daylight. They and ε are means over polarisations. The film is free-standing and has that mean ε, and the sunlight is AM1.5G. The sphere is far smaller than the wavelength, and a value for a range is a mean over photon energy. The dip is the lowest clear local minimum from 390 to 750 nm, and its place is only rough.", "The lowest plasmon is taken as the first energy at which ε₁ rises through zero with an ε₂ under 2, or under 5 if that zero is sharp. The strongest peak of energy loss can lie far higher. Over 8 eV ε₁ often grazes zero, so the plasmon can be many eV wide, and another zero could have counted. Its energy hasn't been tested against measurement."], "values": {"unscreened_plasma_energy_of_free_electrons_eV": 6.1, "lowest_plasmon_eV": 12.15, "interband_onset_eV": null, "reflectance_percent": {"450 nm": 37, "550 nm": 32, "633 nm": 39, "650 nm": 42}, "permittivity_at_633_nm": {"ε1": -0.31, "ε2": 7.8}, "dip_in_reflectance": {"wavelength_nm": 570, "reflectance_percent": 31}, "interband_ε2": {"0.5 eV": 51, "0.75 eV": 32, "1 eV": 13, "1.25 eV": 9.7, "1.5 eV": 8.6, "2 eV": 7.1, "3 eV": 12, "5 eV": 13}, "plasmonic_quality_−ε1/ε2_at_633_nm": 0.04, "colour_CIELAB": {"L*": 64, "a*": 6, "b*": -5, "C*": 8}, "sunlight_absorbed_by_an_opaque_piece_percent": 41, "daylight_through_a_10_nm_film_percent": 47, "absorption_of_a_small_sphere_in_water_um2_per_um3": {"400 to 700 nm": 15, "700 to 1350 nm": 8.3}, "mean_interband_ε2_from_800_to_2500_nm": 20}, "structure": {"cell": {"a": 6.354}, "sites": [["Hf", "4a", 0, 0, 0], ["Ti", "4b", 0.5, 0.5, 0.5], ["Rh", "8c", 0.25, 0.25, 0.25]], "relaxed_in": "r²SCAN", "starting_structure": "a calculated one from the Alexandria database"}, "ground_state": {"method": "r²SCAN", "program": "dft", "energy_above_hull_meV_per_atom": 88, "magnetic_order": "none"}, "notes_on_the_results": {"notes": ["The mean ε₁ first rises through zero at 1.98 eV, but with an ε₂ of 7.7 that is too damped to count as a plasmon. The lowest zero that is sharp, or has little loss, is the plasmon at 12.15 eV.", "Up to 8 eV, the mean ε₂ of the transitions between bands has a local peak of 22 at 3.8 eV. It is already over 1 at 0.3 eV, the lowest energy that is looked at, so no onset is given. A clear window, in which it stays under 1 just above the plasmon, is looked for only where the plasmon lies under 5 eV.", "Between 0.5 and 5 eV, a small sphere of it in water absorbs with its most prominent peak at 1.91 eV, where its cross-section for each volume is 23 μm² per μm³ and ε is −1.2 + 8.0i. By 5 eV that cross-section has risen further, to 41. The sphere's plasmon needs ε₁ near −3.5 and a small ε₂."]}, "run_times": {"this_property": ["r²SCAN single point with independent-particle optics (4 atoms, 1,024 k-points, 78 bands, k·p interpolation between the k-points): 25 s on 4 vCPUs (Intel Xeon)."]}}